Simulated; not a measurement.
{"formula": "MnNi2", "space_group": "Cmcm", "property": "Bader charges", "method": {"name": "r²SCAN, with Bader's analysis of the density", "program": "our DFT code", "known_error": "In our tests on over 100 crystals, our DFT code's and VASP's mean charges of an element differed by 0.01 e in the median, and by about 0.3 e at most, in perchlorates, where our DFT code's match a calculation with all the electrons."}, "notes": ["Sites are numbered by element in the order of the structure's list, and are given only where an element's atoms differ by 0.05 e or more.", "A Bader charge is not an oxidation state: in a salt it's usually smaller, and in an alloy it also counts how the atoms share the space.", "Our own script averages the atoms' charges, and gives any maximum of the density on a bond between two like atoms of a non-metal or metalloid to those atoms.", "Electrons between the atoms, as in an electride, count as an atom's unless the density has a maximum there.", "The remaining notes are on the crystal's structure and ground state.", "r²SCAN can give a metal moments that are too large, or that the real one lacks, and can choose the wrong order.", "r²SCAN's large moments on Mn made several metals' volumes over 5% too large in our tests."], "caution": "The crystal's structure or ground state is in some doubt; see the notes after the results.", "values": {"mean_charges_e": {"Mn": 0.61, "Ni": -0.31}, "charges_of_unlike_sites_e": {"Ni1": -0.34, "Ni2": -0.27}, "mean_basin_volumes_Å3": {"Mn": 10.6, "Ni": 12.0}}, "structure": {"cell": {"a": 3.435, "b": 10.926, "c": 3.699}, "sites": [["Mn", "4c", 0, 0.09, 0.25], ["Ni", "4c", 0, 0.4132, 0.25], ["Ni", "4c", 0, 0.7517, 0.25]], "relaxed_in": "r²SCAN", "starting_structure": "a calculated one from the Alexandria database"}, "ground_state": {"method": "r²SCAN", "program": "our DFT code", "energy_above_hull_meV_per_atom": 69, "magnetic_order": "ferromagnetic"}, "notes_on_the_results": {"notes": ["The remaining notes are on the crystal's structure and ground state.", "Another structure of this formula, one built by analogy with a form of MnPd₂, in space group Pnma, lies 12 meV per atom below the crystal."]}, "run_times": {"this_property": ["Our DFT code, r²SCAN single point with Bader charges (6 atoms, 1,344 k-points, spin-polarised): 63 s on 4 vCPUs (AMD EPYC)."]}}